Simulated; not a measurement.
{"formula": "Sr2(CN2)Cl2", "space_group": "C2/m", "property": "point defect", "of": {"defect": "interstitial Sr"}, "method": {"name": "r²SCAN supercell at one k-point, searched from several starting structures in PBEsol, relaxed in VASP, given its energies by single points in our DFT code, corrected for its size, and set against HSE06's band edges", "program": "VASP 6.6.1 for the supercells' structures, with our DFT code for their energies, our DFT code for the band edges and the permittivity, and pydefect 0.10.1 for the correction", "known_error": "This sort of defect wasn't checked systematically, but donors' levels deeper than 0.1 eV were 0.4 eV from measured ones on average, and anion vacancies' 0.6 eV; formation energies were 0.5 eV off for Schottky and Frenkel pairs, nearly all in halides, and a like calculation of neutral oxygen vacancies was 0.8 eV off. All those tests but the oxygen vacancies' had VASP's energies for the supercells, and not our DFT code's. The cells weren't relaxed again in our DFT code, which would usually change the energies only slightly. A capture's relaxation and emission peak are more sensitive to that."}, "notes": ["Charges from +2 to −4 were calculated, in a supercell of 56 atoms whose images lie 11.2 Å apart. There, at one mean-value k-point, away from Γ, VASP relaxed 17 defect structures with PBEsol, and then, with r²SCAN, the best at each charge that the defect held. A relaxation stops, often at its first step in the second functional, once it is predicted to gain under 4 meV more in the first or 8 meV in the second, and that gain is counted. One that runs out of steps may have up to 50 meV left. The size correction (after Kumagai and Oba) uses a static permittivity of 6.3 to 7.9 by axis.", "Only its likeliest places were calculated, so a lower one may have been missed. Only the nearest neighbours are listed, so longer bonds may be left out. HSE06 often makes so wide a gap too narrow, by a few tenths of an eV or, in the widest, by over 2 eV, so levels may lie further from one edge or both than is given, and one just inside the true gap may be missed. The edges' error also passes into the formation energies of charged states, and of those with a shallow or localised carrier.", "The remaining notes are on the crystal's structure and ground state.", "The gap in r²SCAN is typically 20 to 30% too narrow, by our tests."], "caution": "Some of these results are doubtful; see the notes after them.", "values": {"host_band_gap_eV": 5.46, "stable_charges": [2, 0], "further_charges_may_be_stable": true, "transition_levels": [{"charges": "+2/0", "above_valence_band_eV": 3.94, "below_conduction_band_eV": 1.52}], "formation_energy_with_fermi_level_at_valence_band_top_eV": {"+2": -4.97, "+1": -0.89, "0": 2.92}, "formation_energy_with_fermi_level_in_mid_gap_eV": 0.5, "growth_for_these_energies": {"favours_the_defect": "most", "chemical_potentials_from_elements_at_0_K_eV": {"Sr": -0.39}, "in_equilibrium_with": ["solid SrCN₂ from the Materials Project", "solid Sr₃C₃Cl₂ (structure by analogy)", "solid Sr₂NCl from the Materials Project"]}, "opposite_growth": {"chemical_potentials_from_elements_at_0_K_eV": {"Sr": -2.13}, "in_equilibrium_with": ["elemental C", "N₂ gas at 1000 K and 1 bar", "solid SrCl₂ from the Materials Project"], "adds_to_formation_energy_eV": 1.74}, "capture_of_a_carrier": {"charge_before": 0, "captures": "hole", "zero_phonon_line_eV": 3.81, "relaxation_energy_eV": null, "mean_phonon_energy_meV": null, "huang_rhys_factor": null, "classical_barrier_to_nonradiative_capture_eV": null, "emission_peak_if_radiative_eV": null, "emission_width_at_300_K_eV": null}}, "structure": {"cell": {"a": 9.655, "b": 4.267, "c": 7.275, "beta": 97.98}, "sites": [["Sr", "4i", 0.3179, 0, 0.2284], ["C", "2a", 0, 0, 0], ["N", "4i", 0.1151, 0, 0.946], ["Cl", "4i", 0.37, 0, 0.6488]], "relaxed_in": "r²SCAN", "starting_structure": "a measured one from the Crystallography Open Database"}, "ground_state": {"method": "r²SCAN", "program": "our DFT code", "energy_above_hull_meV_per_atom": 0, "magnetic_order": "none"}, "notes_on_the_results": {"notes": ["Aligned by the mean electrostatic potential, HSE06's valence-band top lies 0.54 eV below r²SCAN's, and its conduction-band bottom 0.16 eV above r²SCAN's, whose gap is 4.76 eV with the supercell's settings. Unless it is said below, a deep level stays put while those edges move, so its depth changes by that edge's shift.", "The formation energies and levels are from single points in our DFT code with r²SCAN, at the same k-point, on the structures that VASP relaxed: the perfect cell's and the defect's at charges of +2, +1, 0, −1, −2, −3 and −4. The elements' energies are our DFT code's too, as the chemical potentials are. The structures, the spins, the orbitals that decide which states count and the relaxation that follows a capture are VASP's. So are r²SCAN's own gap and band edges above, and the energy by which the perfect crystal traps a carrier, which therefore compares only roughly with the energies here.", "The level (+2/0) takes more than one electron at once (negative U), and there the charge +1 lies 0.14 eV higher.", "At a charge of +2, it has 2 N at 2.79 Å, 6 Cl at 2.82 to 3.54 Å and 2 C at 3.36 Å. At a charge of 0, it has 1 N at 2.50 Å, 1 C at 2.59 Å and 5 Cl at 2.86 to 3.02 Å, and one C atom has moved 0.8 Å towards it. At a charge of −2, it has 4 N at 2.34 to 2.72 Å, 2 C at 2.66 to 2.76 Å and 2 Cl at 2.89 to 3.01 Å, and one Sr atom has moved 1.8 Å away from it.", "From its element at 0 K, whatever else that would form, it costs 0.39 eV less.", "At a charge of 0 the defect can capture a hole from the valence-band top, which frees 3.81 eV. The energy that the atoms then give to phonons is too sensitive to the small forces that were left on the initial structure, so it isn't given, and nor is what follows from it. Any error in HSE06's gap passes into these energies. This capture is at the level (+1/0), 3.81 eV above the valence-band top and 1.65 eV below the conduction-band bottom. That isn't among the levels above, since the state at a charge of +1 misses being stable by 0.14 eV where it comes nearest. In that state, with one unpaired electron and 87% of the atoms' spin on one C, two N and two Sr, it has 1 N at 2.60 Å, 5 Cl at 2.82 to 3.03 Å and 1 C at 2.86 Å. The hole is taken from its band's edge, though by this method it first traps itself in this crystal, by 0.67 eV, which would lower the zero-phonon line by as much.", "At a charge of −2 the defect has more electrons than its kind usually holds. The extra electrons may be trapped on the host's atoms beside it, and no run shows whether they would be lower if trapped far away.", "A charge more negative than 0 would be unusual for this defect, and isn't counted. Whether a charge more negative than 0 is stable isn't known, since that turns on an energy that this method can't give.", "These numbers aren't settled, and are only for information. With the Fermi level at the valence-band top, the formation energy came out at 8.37 eV at a charge of −1, 13.44 eV at −2, 19.12 eV at −3 and 25.31 eV at −4. Counted from the valence-band top, the runs put the level (0/−2) at 5.26 eV.", "Cl₂ and N₂ are taken as no richer than at 1000 K and 1 bar, and all else is at 0 K. With the Fermi level less than 2.48 eV above the valence-band top its energy is below zero, so it would form until it had pushed the Fermi level back."]}, "run_times": {"this_property": ["Our DFT code, r²SCAN single point (7 atoms, 72 k-points): 5 s on 4 vCPUs (AMD EPYC).", "Our DFT code, HSE06 single point with band energies (7 atoms, 36 k-points, bands at 3 k-points): 30 s on 16 vCPUs (Intel Xeon).", "Our DFT code, r²SCAN single point with band energies (7 atoms, 162 k-points, bands at 4 k-points): 5 s on 4 vCPUs (AMD EPYC).", "Our DFT code, r²SCAN DFPT Γ-point phonons, permittivity and Born charges with their ground state (7 atoms, 72 k-points, further k-points of its own for the field's response): 8 s on 16 vCPUs (AMD EPYC).", "pydefect, finite-size charge corrections, 24 runs: 1 to 3 s each on 4 vCPUs, summing to 53 s.", "Our DFT code, r²SCAN single point, 8 runs (1 k-point): from 45 s (57 atoms, charged cell) to 93 s (57 atoms, spin-polarised, charged cell) on 4 vCPUs (Intel Xeon), summing to 8.3 min.", "Its runs, timed or not, include those on the perfect crystal, and any on an element, but not those behind its hull of competing phases."]}}